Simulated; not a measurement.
{"step": "(CH3)2NNH2* → CH3N(CH2)NH2* + H*", "covered_by": "Me-amd*, 4 in the cell, or 2.5 a nm²", "abbreviations": {"Me-amd": "N,N'-dimethylacetamidinate, C4H9N2"}, "face": "Ir(111)", "about": "Part of a network of reactions for the thermal atomic layer deposition of Ir on itself. The slab was cut from the crystal at rev-vdW-DF2's lattice (a = 3.859 Å), and is 11.1 Å thick, with its lowest 67% of atoms held. In rev-vdW-DF2's tests of this slab with Cl, CO and an adatom, a finer k-mesh than the energies' moved an energy of adsorption by up to 0.02 eV (1.0%), a wider cell (where the site was the same) by 0.05 eV (2.3%), and more held layers by 0.06 eV (2.9%), where the percentages are of those energies' mean size.", "method": "Plane-wave PAW DFT in our DFT code. rev-vdW-DF2 made the structures and vibrations, from starts that learned potentials proposed, and r²SCAN+rVV10, optB88-vdW and RPBE are single points on those structures. optB88-vdW is close kin to rev-vdW-DF2, so their agreement shows little. RPBE has no dispersion, so it binds large fragments too weakly, to the slab and to each other. A star marks what is adsorbed. Energies are electronic, with no zero-point energy unless they say so. PET-MAD ran with D3 dispersion. The slab is Ir150, with its lowest 100 atoms held, in a cell of 1.61 nm² by 30 Å, with a dipole correction. Its k-mesh is 2×2 shifted for structures and 3×3 shifted for energies, which are extrapolated from a Gaussian smearing of 0.2 eV. Each energy had a search for lower electronic states. rev-vdW-DF2's also tested for a magnet, and the other methods have spin only where it found one. In a bond or a structure the slab's atoms are marked (s) and the layer's (l), and z is from the slab's highest atom under the layer alone. Atoms count as bonded within 1.22 times the sum of their covalent radii plus 0.1 Å, and hollows of different stacking aren't told apart. Wavenumbers are with the slab held still, so by the reduced mass the stretch of a bond to one of its atoms is too low, by up to about half where that atom is much the lighter. The layer is held still too, so the stretch of a heavy atom's bond to one of its light atoms can be several times too low. The layer's copies are spectators, and whatever the equation names is added to them. Every structure has that same count, which stay whole on the slab but are arranged anew, and its energy is taken against the layer alone, as its own search arranged it, which needn't be the lowest way. What is added can squeeze the spectators into the rest of a small cell, which can cost more than on a wide face at this coverage. Only a metal atom that is added, bare or in a complex, may bond to spectators, and not if one of its ligands is their like. Any other bond to one counts as another species, and so as another step. Whether such a layer would form, or last at a process's temperature, isn't tested here. Each reactant and product is at its lowest found, in a cell of its own with the whole layer.", "the_layer_alone_in_rev-vdW-DF2": {"copies_by_their_bonds": {"N to 1 Ir (×2)": 4}}, "search": "The learned potential PET-MAD began 18 scans and 40 guesses with the bonds half made, tried tops in 112 further arrangements of the spectators, and refined the lowest. DFT tried 3 of its lowest paths, and a lower one may exist. Moves between sites, of the spectators too, are taken to be faster than the step.", "known_errors": ["Against 15 barriers of small molecules on Ru, Rh, Ir and NiAl, derived from measurements (three are those of functionals that match molecular beams, one of them RPBE), the mean absolute error was 0.41 eV (46% of the mean size) in rev-vdW-DF2, 0.50 (55%) in r²SCAN+rVV10, 0.35 (39%) in optB88-vdW and 0.16 (18%) in RPBE. On average rev-vdW-DF2 put the 7 from the gas 0.56 eV (77%) too low, the 5 splittings on the surface 0.29 eV (31%) too low and the 3 recombinations 0.28 eV (22%) too high. In rev-vdW-DF2, 29 differences between them of over 0.2 eV (0.87 on average) were 58% off, and 86% had the right sign. So rev-vdW-DF2 missed our pass mark (0.2 eV and 25%, with differences under 50% off and 85% right in sign). RPBE met it. Trends between faces are barely tested. No measured case had a halogen, a precursor or a large ligand, or was on Mo or a silicide.", "That check is of clean faces. Among spectators only two values were checked, water's binding among O on Ru and CO's barrier to burning among O on Rh (with 0.44 of a layer, against the measured 0.5), and the mean absolute error was 0.18 eV (20% of the mean size) in rev-vdW-DF2, 0.33 (37%) in r²SCAN+rVV10, 0.18 (21%) in optB88-vdW and 0.27 (30%) in RPBE. These are too few for a pass.", "A lower arrangement may exist. A fragment that is no step's reactant has seldom had such a start.", "Of 161 random states and tops on covered faces, a search twice as long from another seed found one lower by over 0.1 eV for 29 (18%), by 1.12 eV at most, and only a higher one for 25. It found one for 1 of the 2 that had none.", "In 14 random cases with no spin in the narrower cells, VASP's r²SCAN+rVV10 gave the saddles' heights over their two ends within 0.008 eV of this program's on average (1.0% of their mean size), and 0.04 eV at worst."], "outcome": "The top is a saddle that was converged on DFT's forces, with a negative curvature along its mode. DFT relaxations from its two sides gave the structures before and after it. Those could stop at 0.05 eV/Å, so either may be a shelf and no true minimum.", "top_above_the_reactants_eV": {"covered": {"rev-vdW-DF2": 0.76, "r²SCAN+rVV10": 0.71, "optB88-vdW": 0.87, "RPBE": 0.96, "range": "0.25 eV, 30% of their mean size (0.16 eV without RPBE)"}, "clean": {"rev-vdW-DF2": 0.74, "r²SCAN+rVV10": 0.77, "optB88-vdW": 0.8, "RPBE": 0.68}}, "top_above_the_free_molecule_eV": {"covered": {"rev-vdW-DF2": -0.28, "r²SCAN+rVV10": -0.59, "optB88-vdW": -0.27, "RPBE": 1.65, "range": "2.24 eV, 321% of their mean size (0.32 eV without RPBE)", "signs": "differ, but only by RPBE's"}, "clean": {"rev-vdW-DF2": -1.11, "r²SCAN+rVV10": -1.43, "optB88-vdW": -1.03, "RPBE": 0.22}}, "rise_of_the_top_from_the_clean_face_eV": {"rev-vdW-DF2": 0.83, "r²SCAN+rVV10": 0.84, "optB88-vdW": 0.76, "RPBE": 1.43, "range": "0.67 eV, 69% of their mean size (0.08 eV without RPBE)", "signs": "agree"}, "rates": {"about": "By transition-state theory, at kT/h over the highest in free energy of the top and the two sides, with no tunnelling, diffusion or count of equivalent paths. Where two fragments meet, a constant is per site, and is to be multiplied by both coverages. The adsorbate's atoms vibrate harmonically on a rigid slab, with imaginary modes and those under 50 cm⁻¹ raised to that, which understates the entropy of what is loosely bound. They leave out the layer's own vibrations and the entropy of its arrangements. The products apart have no energy here, so no rise to them is counted.", "°C": [200, 300, 400], "forward": {"rev-vdW-DF2_zero_point_change_to_the_top_eV": -0.13, "rev-vdW-DF2_prefactor_over_the_top_at_300_°C_per_s": "2.8e+12", "log10_rate_constant_per_s": {"rev-vdW-DF2": [5.7, 6.9, 7.8], "r²SCAN+rVV10": [6.2, 7.3, 8.1], "optB88-vdW": [4.5, 6.0, 7.0], "RPBE": [3.5, 5.1, 6.3], "range": [2.7, 2.2, 1.8], "range_without_RPBE": [1.7, 1.3, 1.1]}}, "from_the_gas": {"about": "Of an ideal gas that is trapped at every collision, and then either leaves or takes this step, on 15 sites a nm². It assumes a free way to where the path begins, which may be a ready hole in the layer, so the real chance may be orders of magnitude lower.", "collisions_per_site_and_s_at_10_Pa": [10000.0, 9500.0, 8700.0], "log10_chance_per_collision_if_the_way_in_is_free": {"rev-vdW-DF2": [-2.4, -2.9, -3.2], "r²SCAN+rVV10": [0.0, -0.4, -0.9], "optB88-vdW": [-2.5, -3.0, -3.3], "RPBE": [-22.9, -19.8, -17.6], "range": [22.9, 19.4, 16.7], "range_without_RPBE": [2.5, 2.6, 2.4]}}}, "in_rev-vdW-DF2": {"apart": {"(CH3)2NNH2*": "N to 1 Ir", "H*": "H to 1 Ir"}, "along_the_path": {"before": {"eV_against_the_top_on_the_structures_mesh": -0.71, "parting_C1–H3_Å": 1.12, "bonded": "N to 1 Ir"}, "top": {"eV_against_the_top_on_the_structures_mesh": 0.0, "parting_C1–H3_Å": 1.53, "bonded": "C to 1 Ir; H to 1 Ir; N to 1 Ir"}, "after": {"eV_against_the_top_on_the_structures_mesh": -0.6, "parting_C1–H3_Å": 2.49, "bonded": "C to 1 Ir; H to 3 Ir; N to 1 Ir"}}, "at_the_top": {"bonds_to_the_slab_Å": {"C1–Ir(s)": [2.35], "H3–Ir(s)": [1.61], "N10–Ir(s)": [2.18]}, "own_bonds_Å": {"C1–N5": 1.43, "N5–C6": 1.45, "N5–N10": 1.44}, "bader_charge_e": 0.24, "bader_charges_e": {"C1": 0.25, "N5": -0.69, "C6": 0.32, "N10": -0.66}, "work_function_eV": {"the_layer_alone": 3.1, "with_it": 2.83}, "wavenumbers_cm-1": "725i 116 130 170 192 273 302 387 406 415 474 596 657 788 829 974 1024 1083 1101 1120 1139 1243 1342 1375 1394 1413 1423 1531 2095 2702 2936 2991 3031 3042 3259 3323", "to_the_nearest_spectators_Å": ["H11–N(l) 2.05", "H12–H(l) 2.08", "H3–N(l) 2.29"], "structure_Å": "C1 0.00 0.00 2.32; H2 0.04 -1.09 2.16; H3 -0.52 1.15 1.46; H4 -0.84 0.23 2.99; N5 1.21 0.48 2.91; C6 1.21 1.89 3.25; H7 2.10 2.12 3.84; H8 1.20 2.53 2.33; H9 0.32 2.10 3.84; N10 2.34 0.12 2.09; H11 3.19 0.52 2.50; H12 2.42 -0.90 2.14; Ir(s) -0.26 0.45 0.03; Ir(s) 2.43 0.45 -0.06; N(l) 5.19 0.74 2.08; H(l) 3.51 -2.67 2.18; N(l) -1.98 2.81 2.07"}}, "notes": ["Some of the clean face's values are from a cell of another width.", "In RPBE the reactant lies above the free molecule at this structure, so barriers and rates from that state mean little there."], "doubts": ["The barrier to getting through the layer from the gas has no estimate here, and may be what limits this step."], "run_times": ["a search for a fragment's layers with the learned potential PET-MAD (270 atoms): 10,262 s on 16 vCPUs (AMD EPYC).", "anneals by molecular dynamics, and relaxations with a learned potential, and not DFT (210 atoms): 48 s on one shared H100.", "relaxations with a learned potential, and not DFT (210 atoms): 1 s on one shared H100.", "rev-vdW-DF2 relaxation of a slab in our DFT code, 4 runs (210 atoms): 426 to 557 s each on 16 vCPUs (AMD EPYC).", "rev-vdW-DF2 single point on a slab in our DFT code, with a search for lower electronic states, 2 runs (210 to 222 atoms): 1,086 to 1,565 s each on 32 vCPUs (Intel Xeon).", "a search for a fragment's poses with the learned potential PET-MAD (162 atoms): 706 s on 16 vCPUs (Intel Xeon).", "a search for a step's saddles with the learned potential PET-MAD, 2 runs (162 to 222 atoms): 1,643 to 4,047 s each on 16 vCPUs (AMD EPYC, Intel Xeon).", "a search for a fragment's poses among spectators with the learned potential PET-MAD (222 atoms): 1,415 s on 16 vCPUs (AMD EPYC).", "rev-vdW-DF2 search for a saddle and its ends in our DFT code, with the learned potential PET-MAD choosing the steps (222 atoms): 10,670 s on 16 vCPUs (Intel Xeon).", "r²SCAN+rVV10 single point on a slab in our DFT code, with a search for lower electronic states, 2 runs (210 to 222 atoms): 612 to 822 s each on 32 vCPUs (Intel Xeon).", "optB88-vdW single point on a slab in our DFT code, with a search for lower electronic states, 2 runs (210 to 222 atoms): 146 to 194 s each on 32 vCPUs (AMD EPYC, Intel Xeon).", "RPBE single point on a slab in our DFT code, with a search for lower electronic states, 2 runs (210 to 222 atoms): 174 to 217 s each on 32 vCPUs (Intel Xeon).", "rev-vdW-DF2 single point on a slab in our DFT code, with a search for lower electronic states (210 atoms): 254 s on 16 vCPUs (Intel Xeon).", "rev-vdW-DF2 force constants of an adsorbate by finite differences in our DFT code, 2 runs (222 atoms): 2,874 to 4,198 s each on 16 vCPUs (Intel Xeon)."]}